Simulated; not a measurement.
{"formula": "YRh6As4", "space_group": "P-6m2", "property": "electric field gradients and quadrupole couplings", "method": {"name": "r²SCAN", "program": "dft", "known_error": "In our tests on 74 crystals, 83 quadrupole couplings of various elements lay typically 10% from the measured ones, and within 25% four times in five, though small ones can be far off."}, "notes": ["The gradients are for atoms at rest. Vzz is the tensor's principal value of largest size. A coupling is the size of eQVzz/h, for the isotope's tabulated quadrupole moment Q (Stone, IAEA, INDC(NDS)-0833, 2021). A site's number counts its element's sites in the structure's order."], "caution": "Some of these results are doubtful; see the notes after them.", "values": {"sites": {"Y": {"Vzz_1e21_V_per_m2": -2.65, "asymmetry": 0.0}, "Rh1": {"Vzz_1e21_V_per_m2": -1.06, "asymmetry": 0.0}, "Rh2": {"Vzz_1e21_V_per_m2": 0.81, "asymmetry": 0.54}, "As1": {"Vzz_1e21_V_per_m2": -2.41, "asymmetry": 0.0, "Vzz_axis": "along c", "isotope": "75As", "quadrupole_coupling_size_MHz": 18.1, "highest_NQR_line_MHz": 9.07}, "As2": {"Vzz_1e21_V_per_m2": -5.68, "asymmetry": 0.86, "Vzz_axis": "at right angles to c", "isotope": "75As", "quadrupole_coupling_size_MHz": 42.7, "highest_NQR_line_MHz": 23.8}}}, "structure": {"cell": {"a": 7.199, "c": 3.809}, "sites": [["Y", "1a", 0, 0, 0], ["Rh", "3j", 0.5333, 0.4667, 0], ["Rh", "3k", 0.197, 0.803, 0.5], ["As", "1c", "1/3", "2/3", 0], ["As", "3k", 0.8108, 0.1892, 0.5]], "relaxed_in": "r²SCAN", "starting_structure": "a calculated one, made by putting other elements into a structure from the Materials Project or the Crystallography Open Database and relaxing it with the learned potential PET-OMat"}, "ground_state": {"method": "r²SCAN", "program": "dft", "energy_above_hull_meV_per_atom": 6, "magnetic_order": "none"}, "notes_on_the_results": {"notes": ["By Löwdin's projections, As1's p orbital along the axis of Vzz holds 1.19 electrons, and the two across it 1.14 each on average; As2's p orbital along the axis of Vzz holds 1.19 electrons, and the two across it 1.16 each on average. These counts move charge from anions to cations, so they compare only between sites with like neighbours, and to about 0.03 electron. In our tests an imbalance of under 0.2 electron followed the gradient poorly.", "At Y, Rh1 and Rh2, a coarser mesh of k-points may change the gradient by up to a quarter, or by 0.04 × 10²¹ V/m² where it is small.", "Where the asymmetry is near 1, Vzz's sign and axis say little."]}, "run_times": {"this_property": ["r²SCAN single point with electric field gradients (11 atoms, 1,377 k-points): 16 s on 16 vCPUs (AMD EPYC).", "r²SCAN single point with electric field gradients (11 atoms, 637 k-points): 26 s on 4 vCPUs (AMD EPYC).", "r²SCAN single point (11 atoms, 637 k-points): 43 s on 4 vCPUs (AMD EPYC).", "Together these used 8.9 vCPU-minutes."]}}